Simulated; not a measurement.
{"material": "Nb₃Rh on SiGe(110)", "family": "metallic compounds on silicon and germanium", "design": {"semiconductor": "SiGe", "face": "(110)", "contact": "Nb3Rh"}, "name": "Nb₃Rh on SiGe(110)", "semiconductor": "SiGe", "semiconductor_face": "(110)", "contact": "Nb3Rh", "contact_structure": "relaxed from COD 1538197", "contact_space_group": "Pm-3n", "spin": "none, so any magnetic order is left out", "terminating_element": null, "segregated_element": null, "method": "Periodic cells of alternating semiconductor and contact, each with two interfaces and its own orientation of the contact, which takes the strain. The learned potential PET-MAD chose each cell's endings and arrangement. Our DFT code then relaxed all but the semiconductor's middle in r²SCAN (PAW, 480 eV). A barrier joins r²SCAN's Fermi level to the bulk's HSE06 band edges through the electrostatic potential in that middle, with spin–orbit coupling in the valence edge. It and the interface energy are means of the cell's two interfaces. The interface energy is against the bulk semiconductor and the strained contact, whose strain energy is the learned potential's, at the chemical potentials given, and against the pure element for any added atoms. A relaxation has settled once its forces are under 0.12 eV/Å and the next step promises under 0.03 eV, or once they are under 0.35 eV/Å and two steps have gained under 0.03 eV.", "check_against_measurements": {"summary": "This method failed its comparison with measurements on such contacts. Against published barriers of 12 compound contacts on Si and Ge, half of them sputtered nitrides and most with one reading, it was 0.30 eV off (root mean square). The difference between two contacts was 0.36 eV off, which is worse than the 0.26 eV of predicting none, and had the right sign in only 7 of 18 pairs that differ by 0.2 eV or more. Three of the nitrides, including the worst miss, had an amorphous layer at the interface, which the calculation lacks, but it fails without them too. SiGe and interface energies are unchecked. So these values are this method's, and aren't known to be a real contact's.", "properties": {}}, "notes": ["every interface is clean and at 0 K; the search lets the outer 3 to 4 Å of each crystal mix, which for a reactive metal can take up most or all of the contact, as that may be only 11 Å thick", "the search is short and can miss the lowest arrangement, and the barriers have no image lowering or band bending", "the k-mesh is shifted to leave out the zone's centre, so states at a band's very edge aren't sampled; a negative barrier means that the Fermi level lies in the band, and its size is rough", "VASP supplied the band edges' small steps from the k-mesh to the true extrema, and the spin–orbit shift", "SiGe is an ordered crystal, which stands for the alloy with equal parts"], "caution": "Some of these results are doubtful; see the notes after them.", "electron_barrier_eV": 0.62, "hole_barrier_eV": 0.41, "hse06_band_gap_eV": 1.03, "interface_energy_J_per_m2": -0.19, "values_are": "means over the cells", "cells_without_a_result": 0, "barrier_standard_error_eV": 0.14, "barrier_standard_error_is": "from the 0.14 eV by which such a contact's cells usually scatter", "chemical_potentials_against_the_elements_eV": {"Si": 0.01, "Ge": 0.01, "Nb": -0.21, "Rh": -0.64}, "cells": [{"contact_face": "(110)", "contact_strains_percent": [-6.7, -6.7], "area_angstrom2": 65.2, "formula": "Ge40Nb36Rh18Si44", "electron_barrier_eV": 0.62, "hole_barrier_eV": 0.41, "interface_energy_J_per_m2": -0.19, "k_mesh": [4, 4, 1], "largest_force_eV_per_angstrom": 0.089, "relaxation_settled": true, "thickest_mixed_layer_angstrom": 5.4, "contact_atoms": 54, "contact_atoms_over_3.6_angstrom_from_the_semiconductors": 19, "structure_from_the_learned_potential": {"lattice_angstrom": [[3.921, 5.545, 0.0], [-7.841, 5.545, 0.0], [-3.061, 1.672, 38.902]], "species": ["Nb", "Nb", "Nb", "Nb", "Si", "Nb", "Nb", "Nb", "Rh", "Nb", "Nb", "Nb", "Ge", "Si", "Rh", "Ge", "Si", "Nb", "Si", "Rh", "Si", "Si", "Rh", "Rh", "Si", "Nb", "Ge", "Si", "Ge", "Ge", "Ge", "Ge", "Si", "Ge", "Si", "Si", "Ge", "Si", "Ge", "Si", "Ge", "Si", "Si", "Si", "Ge", "Ge", "Ge", "Si", "Si", "Si", "Ge", "Ge", "Ge", "Si", "Si", "Si", "Ge", "Ge", "Ge", "Si", "Si", "Si", "Ge", "Ge", "Ge", "Si", "Si", "Si", "Ge", "Ge", "Ge", "Si", "Si", "Si", "Ge", "Ge", "Ge", "Si", "Si", "Si", "Ge", "Ge", "Ge", "Ge", "Ge", "Si", "Si", "Si", "Ge", "Si", "Ge", "Si", "Ge", "Ge", "Si", "Ge", "Rh", "Ge", "Rh", "Rh", "Si", "Si", "Rh", "Rh", "Si", "Si", "Nb", "Nb", "Nb", "Nb", "Nb", "Nb", "Nb", "Nb", "Nb", "Nb", "Nb", "Nb", "Rh", "Rh", "Rh", "Rh", "Nb", "Nb", "Nb", "Nb", "Nb", "Nb", "Nb", "Nb", "Nb", "Nb", "Nb", "Nb", "Rh", "Rh", "Rh", "Rh"], "cartesian_positions_angstrom": [[-0.062, 4.136, -17.409], [-2.948, 4.358, -17.289], [0.798, 1.298, -17.337], [-4.143, 6.958, -17.485], [-1.705, 8.437, -17.169], [2.132, 5.689, -16.361], [-3.701, 9.669, -16.43], [0.256, 7.388, -16.135], [1.995, 2.736, -15.724], [-5.016, 5.108, -15.452], [-0.825, 2.61, -15.218], [-2.612, 6.96, -14.976], [-0.503, 5.168, -14.957], [-2.812, 4.03, -14.697], [0.588, 0.49, -14.442], [2.556, 4.616, -13.958], [-2.888, 9.256, -13.701], [-5.016, 7.598, -13.422], [1.1, 6.802, -13.603], [-0.652, 8.5, -13.382], [-3.6, 5.445, -12.924], [0.055, 1.921, -12.657], [0.48, 4.596, -12.582], [-1.936, 3.143, -12.459], [-1.286, 6.256, -12.404], [-6.008, 5.419, -11.778], [-3.552, 8.739, -11.301], [-4.104, 3.612, -11.158], [1.769, 2.893, -11.104], [-2.343, 2.218, -10.203], [-2.252, 7.016, -10.106], [1.029, 5.365, -10.231], [-4.133, 5.542, -9.715], [-6.275, 6.716, -9.397], [3.582, 5.203, -9.927], [-1.934, 8.204, -7.944], [0.116, 4.309, -7.985], [-1.905, 2.957, -7.948], [-3.969, 4.168, -7.773], [1.891, 2.724, -7.639], [-3.927, 9.554, -7.85], [-3.93, 5.547, -5.843], [-7.881, 5.487, -5.919], [0.04, 5.58, -5.934], [-1.954, 6.916, -5.904], [-5.923, 6.849, -5.765], [1.998, 6.999, -5.974], [-1.96, 8.317, -3.921], [-5.881, 8.317, -3.921], [-1.96, 2.772, -3.921], [-3.921, 4.158, -3.921], [-3.921, 9.703, -3.921], [0.0, 4.158, -3.921], [-3.921, 5.545, -1.96], [0.0, 0.0, -1.96], [0.0, 5.545, -1.96], [-1.96, 6.931, -1.96], [-5.881, 6.931, -1.96], [1.96, 6.931, -1.96], [-1.96, 8.317, 0.0], [-5.881, 8.317, 0.0], [-1.96, 2.772, 0.0], [-3.921, 4.158, 0.0], [-3.921, 9.703, 0.0], [0.0, 4.158, 0.0], [-3.921, 5.545, 1.96], [-7.841, 5.545, 1.96], [0.0, 5.545, 1.96], [-1.96, 6.931, 1.96], [-5.881, 6.931, 1.96], [1.96, 6.931, 1.96], [-1.96, 8.317, 3.921], [1.96, 2.772, 3.921], [-1.96, 2.772, 3.921], [-3.921, 4.158, 3.921], [-3.921, 9.703, 3.921], [0.0, 4.158, 3.921], [-3.922, 5.541, 5.855], [-7.824, 5.651, 5.784], [-0.028, 5.461, 6.008], [-1.955, 6.894, 5.87], [-5.846, 6.971, 5.922], [1.913, 6.876, 5.844], [-3.9, 4.044, 7.709], [-3.926, 9.836, 7.67], [-2.035, 8.373, 7.741], [-1.955, 2.653, 7.805], [2.017, 2.892, 7.86], [-0.051, 4.094, 8.079], [-3.772, 5.284, 9.691], [-2.602, 7.341, 9.803], [-4.022, 10.648, 9.913], [-1.823, 1.784, 10.051], [-5.437, 8.227, 10.29], [0.093, 3.943, 10.698], [-5.676, 5.286, 11.058], [0.41, 1.532, 11.083], [-2.522, 4.016, 11.283], [2.02, 5.209, 11.5], [-3.477, 8.956, 11.589], [-1.768, 7.314, 12.038], [0.652, 7.113, 12.266], [-0.718, 5.185, 12.592], [-4.661, 3.742, 12.801], [-0.796, 1.165, 13.132], [-4.794, 7.871, 13.208], [0.708, 3.22, 13.548], [-6.244, 5.796, 13.594], [-3.22, 5.917, 13.688], [-2.245, 3.166, 13.94], [-2.728, 8.651, 14.711], [3.147, 4.509, 14.706], [1.169, 5.88, 14.73], [-0.783, 7.261, 14.76], [-4.217, 4.553, 15.691], [-0.247, 1.766, 15.661], [-5.224, 7.247, 15.719], [-1.258, 4.536, 15.76], [1.193, 3.818, 16.61], [-2.752, 6.602, 16.666], [-6.667, 5.194, 16.632], [-2.733, 2.428, 16.685], [2.655, 5.902, 17.593], [-1.259, 8.681, 17.645], [-4.192, 8.681, 17.642], [-0.307, 5.914, 17.654], [1.201, 1.736, 18.59], [-2.762, 4.477, 18.628], [-4.671, 5.92, 18.628], [-0.789, 3.1, 18.597], [1.656, 4.495, 19.443], [-2.271, 7.331, 19.606], [-3.146, 10.099, 19.547], [0.657, 7.247, 19.601], [-0.765, 1.034, 20.482], [-4.704, 3.817, 20.648], [-4.664, 8.009, 20.594], [-0.794, 5.186, 20.48]]}, "structure_relaxed_in_r2scan": {"lattice_angstrom": [[3.921, 5.545, 0.0], [-7.841, 5.545, 0.0], [-3.09, 1.657, 38.942]], "species": ["Nb", "Nb", "Nb", "Nb", "Si", "Nb", "Nb", "Nb", "Rh", "Nb", "Nb", "Nb", "Ge", "Si", "Rh", "Ge", "Si", "Nb", "Si", "Rh", "Si", "Si", "Rh", "Rh", "Si", "Nb", "Ge", "Si", "Ge", "Ge", "Ge", "Ge", "Si", "Ge", "Si", "Si", "Ge", "Si", "Ge", "Si", "Ge", "Si", "Si", "Si", "Ge", "Ge", "Ge", "Si", "Si", "Si", "Ge", "Ge", "Ge", "Si", "Si", "Si", "Ge", "Ge", "Ge", "Si", "Si", "Si", "Ge", "Ge", "Ge", "Si", "Si", "Si", "Ge", "Ge", "Ge", "Si", "Si", "Si", "Ge", "Ge", "Ge", "Si", "Si", "Si", "Ge", "Ge", "Ge", "Ge", "Ge", "Si", "Si", "Si", "Ge", "Si", "Ge", "Si", "Ge", "Ge", "Si", "Ge", "Rh", "Ge", "Rh", "Rh", "Si", "Si", "Rh", "Rh", "Si", "Si", "Nb", "Nb", "Nb", "Nb", "Nb", "Nb", "Nb", "Nb", "Nb", "Nb", "Nb", "Nb", "Rh", "Rh", "Rh", "Rh", "Nb", "Nb", "Nb", "Nb", "Nb", "Nb", "Nb", "Nb", "Nb", "Nb", "Nb", "Nb", "Rh", "Rh", "Rh", "Rh"], "cartesian_positions_angstrom": [[-0.029, 4.168, -17.39], [-2.945, 4.342, -17.312], [0.838, 1.293, -17.264], [-4.095, 6.959, -17.508], [-1.692, 8.396, -17.206], [2.128, 5.676, -16.309], [-3.645, 9.655, -16.438], [0.258, 7.37, -16.134], [2.09, 2.683, -15.69], [-5.018, 5.093, -15.424], [-0.821, 2.631, -15.252], [-2.622, 7.013, -14.934], [-0.536, 5.206, -14.901], [-2.83, 4.008, -14.708], [0.576, 0.502, -14.417], [2.545, 4.597, -13.938], [-2.886, 9.288, -13.687], [-4.988, 7.586, -13.374], [1.135, 6.815, -13.594], [-0.65, 8.514, -13.354], [-3.575, 5.397, -12.902], [0.028, 1.964, -12.664], [0.453, 4.633, -12.569], [-1.971, 3.182, -12.469], [-1.278, 6.288, -12.411], [-5.995, 5.45, -11.807], [-3.558, 8.781, -11.253], [-4.14, 3.609, -11.128], [1.744, 2.912, -11.106], [-2.367, 2.257, -10.202], [-2.287, 7.032, -10.08], [1.088, 5.377, -10.218], [-4.156, 5.553, -9.674], [-6.282, 6.71, -9.386], [3.604, 5.181, -9.89], [-1.948, 8.193, -7.916], [0.104, 4.338, -7.985], [-1.909, 2.965, -7.944], [-3.985, 4.158, -7.759], [1.862, 2.733, -7.635], [-3.936, 9.539, -7.821], [-3.941, 5.549, -5.834], [-7.887, 5.493, -5.902], [0.039, 5.579, -5.915], [-1.956, 6.905, -5.891], [-5.93, 6.854, -5.768], [1.991, 7.004, -5.971], [-1.96, 8.317, -3.921], [-5.881, 8.317, -3.921], [-1.96, 2.772, -3.921], [-3.921, 4.158, -3.921], [-3.921, 9.703, -3.921], [0.0, 4.158, -3.921], [-3.921, 5.545, -1.96], [0.0, 0.0, -1.96], [0.0, 5.545, -1.96], [-1.96, 6.931, -1.96], [-5.881, 6.931, -1.96], [1.96, 6.931, -1.96], [-1.96, 8.317, 0.0], [-5.881, 8.317, 0.0], [-1.96, 2.772, 0.0], [-3.921, 4.158, 0.0], [-3.921, 9.703, 0.0], [0.0, 4.158, 0.0], [-3.921, 5.545, 1.96], [-7.841, 5.545, 1.96], [0.0, 5.545, 1.96], [-1.96, 6.931, 1.96], [-5.881, 6.931, 1.96], [1.96, 6.931, 1.96], [-1.96, 8.317, 3.921], [1.96, 2.772, 3.921], [-1.96, 2.772, 3.921], [-3.921, 4.158, 3.921], [-3.921, 9.703, 3.921], [0.0, 4.158, 3.921], [-3.93, 5.534, 5.85], [-7.821, 5.658, 5.773], [-0.022, 5.491, 5.982], [-1.967, 6.894, 5.858], [-5.846, 6.974, 5.913], [1.926, 6.887, 5.831], [-3.92, 4.034, 7.697], [-3.929, 9.858, 7.664], [-2.062, 8.372, 7.721], [-1.942, 2.687, 7.771], [2.0, 2.934, 7.801], [-0.06, 4.158, 8.075], [-3.754, 5.248, 9.692], [-2.58, 7.294, 9.771], [-3.991, 10.65, 9.929], [-1.711, 1.786, 10.001], [-5.387, 8.224, 10.209], [0.138, 3.928, 10.69], [-5.648, 5.256, 11.07], [0.488, 1.537, 11.097], [-2.514, 3.969, 11.285], [2.042, 5.243, 11.492], [-3.45, 8.905, 11.607], [-1.714, 7.314, 11.97], [0.666, 7.125, 12.202], [-0.719, 5.197, 12.61], [-4.672, 3.737, 12.869], [-0.762, 1.182, 13.103], [-4.864, 7.839, 13.104], [0.67, 3.241, 13.575], [-6.245, 5.774, 13.607], [-3.209, 5.935, 13.69], [-2.255, 3.138, 13.938], [-2.766, 8.581, 14.653], [3.131, 4.492, 14.648], [1.198, 5.939, 14.697], [-0.807, 7.237, 14.792], [-4.208, 4.526, 15.693], [-0.241, 1.736, 15.66], [-5.202, 7.25, 15.699], [-1.252, 4.506, 15.816], [1.193, 3.798, 16.59], [-2.759, 6.567, 16.699], [-6.649, 5.177, 16.595], [-2.716, 2.436, 16.706], [2.66, 5.886, 17.6], [-1.266, 8.665, 17.656], [-4.178, 8.683, 17.611], [-0.283, 5.916, 17.67], [1.187, 1.691, 18.563], [-2.756, 4.458, 18.681], [-4.664, 5.896, 18.654], [-0.792, 3.098, 18.639], [1.652, 4.494, 19.469], [-2.235, 7.34, 19.699], [-3.144, 10.07, 19.566], [0.646, 7.241, 19.672], [-0.771, 1.041, 20.513], [-4.677, 3.825, 20.703], [-4.68, 7.95, 20.48], [-0.799, 5.165, 20.516]]}}], "notes_on_the_results": {"notes": ["the chemical potentials given are in the middle of the range that the two crystals allow; the search could add or remove atoms at those, as if from a reservoir, and the interface energy includes what that gained; had the two crystals been their only source, with pure elements left over, the same cells would give about 0.3 J/m², or less if those elements reacted in turn", "in its cell the two crystals have mixed, so the interface isn't abrupt: the barrier there is that of the mixed layer found, and not of the contact's own crystal and face, and the interface energy includes the heat of that reaction, as far as this thin cell and short search let it go"]}, "run_times": ["structure search with the learned potential PET-MAD (138 atoms): 666 s on 16 vCPUs (AMD EPYC).", "r²SCAN relaxation in our DFT code (138 atoms): 251 s on 16 vCPUs (AMD EPYC).", "r²SCAN single point in our DFT code (138 atoms): 917 s on 16 vCPUs (AMD EPYC)."]}